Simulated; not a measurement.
{"material": "amorphous SiO₂/largely crystalline HfO₂ with an oxide layer of 75% Cs and 25% Pb", "family": "dipole layers between amorphous silica and largely crystalline hafnia", "design": {"dopant": "Cs", "codopant": "Pb", "share": 25}, "added_cations_1e14_per_cm2": {"Cs": 5.44, "Pb": 1.81}, "method": "Learned potentials made this structure. NEP89 quenched the two films, and PET-MAD relaxed them, and then, with every mass set to 25 u, melted the middle of the stack at 5000 K, held it at 3200 K for 4.5 ps, cooled it to 1400 K in 9 ps and then to 100 K, and relaxed it. r²SCAN at 500 eV (PAW, Γ point, dipole correction) then relaxed it for up to 12 steps, towards 0.12 eV/Å. Atoms tagged 0 stayed where the potentials put them, and those tagged 2 moved as one body. The undoped stacks' and crystalline oxides' values were calculated beforehand in the DFT code, with the same PAW files. A threshold shift is the vacuum step of a blank, which is the same stack with a layer of HfO₂, less this stack's.", "check_against_measurements": "This method missed its check: for six elements, differences between mean shifts were 0.32 V off, where 0.25 was allowed and predicting no change gives 0.44. That supports a large change's direction, and not its size. The other quantities are unchecked. No measured shift was compared for Cs. No measured shift was compared for Pb.", "limits": "There is no silicon channel, gate metal or fixed charge, and the layer was put at the interface by hand. The potentials have no explicit long-range electrostatics. PET-MAD's energies favour large dipoles more than r²SCAN's do, so it probably exaggerates differences between layers. The slab's free faces can set its gap. The melt's height is fixed by an assumed volume for each oxide, which the added thickness mostly repeats.", "note": "This is one small glass. Its step scatters from glass to glass by 0.6 to 1.2 V, depending on the layer, so only the mean of many is a prediction. A state's shares are as the DFT code divides it among the atoms, and another division would give other shares.", "zero_of_the_shifts": "The blank only adds HfO₂ to HfO₂, which should shift nothing, yet its vacuum step lies 0.26 ± 0.05 V from that of the stack with no layer, for an unknown cause. So the zero of these shifts is unsure by about that much, and those from the blank were mostly more negative than the measured ones.", "threshold_shift_of_all_cells_V": {"mean": -2.036, "standard_error": 0.105, "cells": 127, "mean_from_the_stack_with_no_layer": -1.767}, "r2SCAN": {"vacuum_step_hafnia_less_silica_eV": 1.644, "slab_gap_eV": 2.204, "highest_filled_state_shares": {"O": 0.96, "Si": 0.0, "Hf": 0.04, "Cs": 0.0, "Pb": 0.0}, "lowest_empty_state_shares": {"O": 0.71, "Si": 0.25, "Hf": 0.0, "Cs": 0.03, "Pb": 0.0}, "threshold_shift_V": -2.939, "largest_force_left_eV_per_angstrom": 0.081, "dopants": {"Cs": {"effective_coordination_number": 4.78, "oxygen_bond_angstrom": 3.091, "share_of_its_oxygens_on_Si": 0.54, "share_of_its_oxygens_on_Hf": 0.46}, "Pb": {"effective_coordination_number": 2.61, "oxygen_bond_angstrom": 2.225, "share_of_its_oxygens_on_Si": 0.25, "share_of_its_oxygens_on_Hf": 0.75}}, "Si_O_Si_bridges": 46, "oxygens_on_one_Si": 4, "O_O_bonds": 0}, "structure_from_the_learned_potentials": {"cell_angstrom": [10.5, 10.5, 30.0], "elements": "O O Si O O O O Si O O O Si O O O Si O Si Si O O O O O O O Si O Si Si O O O Si O O Si O Si O Si O O O O Si O O Si O Si O O O O Si O O Si O O Si Si O O Si Si O Si Si O O O O Hf O O O O O O O O O Hf Hf O Hf Hf O O Hf O Hf O O O Hf O Hf Hf O O O O O O Hf Hf O O O Hf Hf O O Hf O Hf O O Hf O O O Hf O O O O Hf Hf O Hf O O O Hf O O O O Hf Hf O O Cs O Cs Pb Cs Pb O Cs Cs Cs O", "tags": "1000100110000110010010110010011010101111100110011111001110000100111100112212111222122212111221121121212122212211121212112222122111122211211121211111111111111", "positions_angstrom": [[6.375, 9.043, 9.766], [10.329, 9.98, 5.301], [3.38, 1.358, 6.004], [6.757, 5.049, 8.198], [1.031, 9.733, 9.7], [6.169, 8.656, 5.501], [4.841, 9.188, 7.684], [2.41, 10.478, 10.302], [3.25, 2.331, 12.687], [3.032, 5.545, 5.076], [8.821, 7.913, 5.377], [7.364, 7.682, 6.045], [7.902, 3.769, 6.229], [8.501, 7.423, 10.092], [2.892, 1.528, 9.951], [0.332, 0.782, 6.12], [10.494, 8.426, 7.41], [4.16, 2.034, 8.997], [10.331, 9.633, 8.499], [9.469, 2.91, 8.226], [8.583, 2.023, 11.981], [4.723, 3.605, 8.826], [5.064, 5.662, 10.206], [5.356, 0.926, 9.291], [10.488, 4.592, 6.521], [1.016, 7.548, 5.111], [10.014, 3.806, 9.494], [3.54, 8.05, 5.739], [9.413, 3.357, 6.665], [5.305, 5.96, 11.821], [4.857, 4.533, 12.554], [0.295, 0.471, 7.723], [0.101, 2.796, 10.599], [10.304, 8.426, 5.779], [4.538, 7.19, 12.393], [1.853, 0.997, 5.684], [8.423, 6.138, 11.072], [7.777, 4.176, 13.04], [2.24, 1.058, 13.091], [10.317, 3.855, 13.018], [10.163, 2.511, 12.135], [9.912, 2.078, 5.797], [6.963, 6.157, 5.741], [6.772, 3.582, 10.536], [0.806, 4.701, 8.999], [3.625, 4.202, 5.842], [1.872, 6.428, 7.242], [9.406, 6.196, 12.355], [7.748, 8.454, 9.102], [3.672, 9.497, 9.904], [5.902, 4.485, 9.472], [6.941, 6.207, 11.72], [3.558, 1.579, 7.611], [3.666, 2.724, 5.153], [5.979, 2.196, 12.577], [5.072, 9.813, 9.141], [2.528, 0.5, 14.52], [4.324, 0.111, 5.537], [2.386, 6.914, 5.758], [5.187, 4.408, 6.21], [7.48, 7.823, 7.644], [9.199, 4.972, 13.497], [4.714, 9.126, 6.082], [2.556, 3.998, 7.066], [9.347, 5.439, 14.963], [7.269, 3.015, 12.006], [4.646, 3.025, 13.177], [2.38, 10.392, 11.914], [6.7, 4.818, 6.587], [1.29, 4.928, 7.478], [8.975, 4.875, 10.162], [8.825, 9.68, 9.047], [6.354, 5.741, 24.859], [1.104, 8.495, 23.099], [2.62, 3.278, 19.308], [1.096, 5.767, 22.908], [0.77, 2.005, 19.098], [6.172, 3.051, 17.264], [7.238, 7.557, 20.378], [4.608, 8.497, 23.087], [4.607, 0.522, 22.902], [6.355, 0.491, 24.855], [2.457, 7.151, 20.671], [2.852, 5.742, 24.853], [9.857, 9.615, 23.396], [8.102, 1.778, 24.492], [2.871, 4.54, 21.271], [8.103, 7.027, 24.489], [1.019, 0.559, 20.702], [4.506, 5.808, 15.941], [7.98, 9.948, 19.016], [4.604, 1.78, 24.486], [4.603, 3.246, 23.097], [4.443, 0.807, 20.81], [7.948, 2.156, 19.622], [9.854, 8.18, 24.924], [3.019, 2.53, 17.534], [6.31, 8.896, 19.258], [6.352, 8.182, 24.911], [6.522, 3.575, 19.143], [4.604, 7.032, 24.481], [5.912, 5.478, 18.847], [6.352, 2.932, 24.92], [9.874, 1.766, 21.184], [1.1, 3.243, 23.096], [9.851, 5.738, 24.859], [8.11, 8.492, 23.099], [1.034, 5.834, 20.792], [9.849, 4.362, 23.389], [9.851, 2.93, 24.917], [4.709, 7.568, 19.824], [9.876, 9.783, 21.288], [8.205, 5.957, 20.762], [2.851, 4.363, 23.389], [0.908, 4.506, 19.249], [2.857, 8.181, 24.91], [4.611, 6.624, 17.704], [9.857, 0.489, 24.868], [2.889, 8.694, 19.466], [3.518, 5.13, 18.913], [2.852, 2.931, 24.916], [2.857, 9.614, 23.385], [8.11, 0.516, 22.911], [4.605, 5.767, 22.904], [9.842, 4.495, 21.356], [1.102, 1.778, 24.488], [2.858, 0.49, 24.853], [4.503, 10.123, 19.167], [9.941, 6.867, 20.336], [6.325, 10.238, 21.166], [8.295, 0.417, 20.735], [6.354, 4.363, 23.391], [8.1, 3.238, 23.096], [1.101, 7.029, 24.488], [2.672, 1.837, 20.786], [4.925, 2.535, 19.85], [8.101, 5.766, 22.907], [9.78, 3.196, 19.799], [1.262, 9.779, 19.174], [2.892, 9.885, 21.28], [1.1, 0.52, 22.907], [8.392, 4.653, 19.171], [6.361, 9.615, 23.386], [4.508, 5.725, 20.628], [2.979, 7.823, 17.656], [4.751, 3.04, 14.764], [2.958, 8.103, 14.723], [0.647, 1.473, 12.847], [9.226, 7.219, 17.467], [4.65, 1.442, 16.676], [6.266, 9.48, 12.97], [6.3, 4.574, 15.614], [6.32, 4.692, 21.211], [2.044, 6.856, 10.749], [0.531, 0.469, 16.728], [1.858, 4.366, 15.653], [6.056, 8.041, 17.474]]}, "structure_after_r2SCAN": {"cell_angstrom": [10.5, 10.5, 30.0], "elements": "O O Si O O O O Si O O O Si O O O Si O Si Si O O O O O O O Si O Si Si O O O Si O O Si O Si O Si O O O O Si O O Si O Si O O O O Si O O Si O O Si Si O O Si Si O Si Si O O O O Hf O O O O O O O O O Hf Hf O Hf Hf O O Hf O Hf O O O Hf O Hf Hf O O O O O O Hf Hf O O O Hf Hf O O Hf O Hf O O Hf O O O Hf O O O O Hf Hf O Hf O O O Hf O O O O Hf Hf O O Cs O Cs Pb Cs Pb O Cs Cs Cs O", "tags": "1000100110000110010010110010011010101111100110011111001110000100111100112212111222122212111221121121212122212211121212112222122111122211211121211111111111111", "positions_angstrom": [[6.363, 9.047, 9.754], [10.329, 9.98, 5.301], [3.38, 1.358, 6.004], [6.757, 5.049, 8.198], [1.016, 9.725, 9.695], [6.169, 8.656, 5.501], [4.841, 9.188, 7.684], [2.383, 10.501, 10.309], [3.16, 2.408, 12.618], [3.032, 5.545, 5.076], [8.821, 7.913, 5.377], [7.364, 7.682, 6.045], [7.902, 3.769, 6.229], [8.531, 7.468, 10.063], [2.864, 1.543, 9.924], [0.332, 0.782, 6.12], [10.494, 8.426, 7.41], [4.152, 2.041, 9.005], [10.331, 9.633, 8.499], [9.469, 2.91, 8.226], [8.486, 2.105, 12.039], [4.723, 3.605, 8.826], [5.007, 5.715, 10.131], [5.341, 0.925, 9.283], [10.488, 4.592, 6.521], [1.016, 7.548, 5.111], [9.981, 3.833, 9.503], [3.54, 8.05, 5.739], [9.413, 3.357, 6.665], [5.243, 6.039, 11.751], [4.754, 4.629, 12.472], [0.295, 0.471, 7.723], [0.02, 2.871, 10.664], [10.304, 8.426, 5.779], [4.479, 7.282, 12.304], [1.853, 0.997, 5.684], [8.385, 6.179, 11.031], [7.646, 4.287, 13.05], [2.175, 1.15, 13.082], [10.176, 3.914, 13.121], [10.064, 2.587, 12.209], [9.912, 2.078, 5.797], [6.963, 6.157, 5.741], [6.727, 3.625, 10.552], [0.798, 4.695, 8.991], [3.625, 4.202, 5.842], [1.872, 6.428, 7.242], [9.35, 6.225, 12.317], [7.741, 8.483, 9.1], [3.645, 9.518, 9.911], [5.876, 4.516, 9.479], [6.883, 6.253, 11.607], [3.558, 1.579, 7.611], [3.666, 2.724, 5.153], [5.86, 2.309, 12.626], [5.052, 9.811, 9.156], [2.506, 0.57, 14.492], [4.324, 0.111, 5.537], [2.386, 6.914, 5.758], [5.187, 4.408, 6.21], [7.48, 7.823, 7.644], [9.055, 5.073, 13.518], [4.714, 9.126, 6.082], [2.556, 3.998, 7.066], [9.132, 5.651, 14.944], [7.168, 3.092, 12.061], [4.509, 3.159, 13.18], [2.307, 10.458, 11.91], [6.7, 4.818, 6.587], [1.29, 4.928, 7.478], [8.937, 4.929, 10.095], [8.807, 9.714, 8.987], [5.588, 5.853, 24.987], [0.338, 8.607, 23.226], [1.908, 3.384, 19.472], [0.33, 5.88, 23.035], [0.056, 2.125, 19.2], [5.513, 3.303, 17.413], [6.488, 7.706, 20.572], [3.842, 8.609, 23.215], [3.84, 0.634, 23.03], [5.588, 0.603, 24.982], [1.697, 7.244, 20.728], [2.085, 5.855, 24.981], [9.09, 9.727, 23.524], [7.336, 1.89, 24.619], [2.118, 4.654, 21.375], [7.337, 7.139, 24.617], [0.265, 0.653, 20.811], [4.014, 5.949, 16.068], [7.222, 10.107, 19.17], [3.838, 1.892, 24.613], [3.836, 3.358, 23.224], [3.677, 0.908, 20.945], [7.188, 2.306, 19.796], [9.088, 8.292, 25.051], [2.333, 2.668, 17.646], [5.564, 9.045, 19.453], [5.586, 8.294, 25.038], [5.786, 3.73, 19.345], [3.838, 7.144, 24.608], [5.225, 5.656, 19.063], [5.586, 3.044, 25.048], [9.152, 1.895, 21.289], [0.334, 3.355, 23.224], [9.085, 5.85, 24.987], [7.344, 8.604, 23.226], [0.272, 5.941, 20.945], [9.083, 4.474, 23.517], [9.084, 3.042, 25.044], [3.961, 7.706, 19.953], [9.121, 9.916, 21.39], [7.446, 6.084, 20.893], [2.084, 4.475, 23.517], [0.195, 4.63, 19.378], [2.091, 8.294, 25.038], [3.987, 6.754, 17.857], [9.091, 0.602, 24.996], [2.154, 8.802, 19.558], [2.845, 5.217, 19.017], [2.085, 3.043, 25.044], [2.091, 9.727, 23.513], [7.343, 0.628, 23.039], [3.839, 5.879, 23.031], [9.086, 4.604, 21.473], [0.336, 1.891, 24.616], [2.092, 0.603, 24.98], [3.74, 10.247, 19.276], [9.186, 6.992, 20.503], [5.557, 10.367, 21.289], [7.543, 0.576, 20.894], [5.588, 4.476, 23.518], [7.334, 3.351, 23.224], [0.335, 7.141, 24.615], [1.92, 1.946, 20.929], [4.176, 2.613, 19.935], [7.335, 5.878, 23.035], [9.049, 3.322, 19.911], [0.518, 9.883, 19.236], [2.124, 9.981, 21.375], [0.333, 0.632, 23.035], [7.659, 4.778, 19.301], [5.594, 9.727, 23.513], [3.75, 5.867, 20.772], [2.289, 7.892, 17.74], [4.518, 3.213, 14.755], [2.518, 8.189, 14.813], [0.569, 1.529, 12.863], [8.792, 7.957, 17.894], [4.071, 1.664, 16.889], [5.766, 9.683, 13.262], [5.847, 4.784, 15.788], [5.555, 4.778, 21.348], [1.92, 6.846, 10.958], [0.279, 0.768, 16.755], [1.107, 4.96, 16.341], [5.381, 8.194, 17.653]]}, "run_times": ["melt and quench of 2 cells with the learned potential PET-MAD, 64 runs (157 atoms): 2,016 to 4,639 s each on 4 vCPUs (AMD EPYC, Intel Xeon).", "r²SCAN relaxation, 127 runs (157 atoms): 111 to 1,214 s each on 16 vCPUs (AMD EPYC, Intel Xeon).", "HSE06 single point, 4 runs (157 atoms): 427 to 659 s each on 16 vCPUs (AMD EPYC)."]}